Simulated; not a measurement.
{"formula": "SrNi2Sb2", "space_group": "P4/nmm", "property": "relaxed structure and formation energy", "method": {"name": "r²SCAN", "program": "dft", "known_error": "On compounds other than oxides and halides in our tests, it missed measured formation enthalpies by 0.06 eV per atom and volumes by 1.6% on average. Its competing phases and elements may have used any of our builds. Put on one zero, their energies agreed within 0.13 meV per atom in nine of ten, but about one magnetic run in fifty ended in another state."}, "notes": ["A learned potential took the relaxation's first steps, and DFT finished it. No distortion of lower symmetry was looked for, except any that an order of spins or orbitals brings, so the crystal may be unstable against one.", "The values with spin–orbit coupling rest on a further run, with no atom moved. All the others leave it out.", "The hull is built from a list of measured and predicted phases of these elements, in the same method. Most of those were relaxed by a learned potential and then loosely by DFT, which in a few left the potential's cell as it was.", "In our tests the cohesive energies of 22 transition metals missed by 0.4 eV per atom on average, and a compound carries its elements' errors in proportion.", "The states at the Fermi level are averaged over about 0.1 eV.", "A label such as Ni1 counts that element's sites, in the structure's order."], "caution": "Some of these results are doubtful; see the notes after them.", "values": {"formation_energy_eV_per_atom": -0.571, "energy_above_hull_meV_per_atom": 6, "cohesive_energy_eV_per_atom": 3.81, "band_gap_eV": 0.0, "states_at_fermi_level_per_eV_per_atom": 0.6, "unenhanced_sommerfeld_coefficient_mJ_per_K2_per_mol_of_atoms": 1.42, "density_g_per_cm3": 7.21, "volume_Å3_per_atom": 20.65, "magnetic_order": "none", "formation_energy_with_spin_orbit_eV_per_atom": -0.568, "band_gap_with_spin_orbit_eV": 0.0, "states_at_fermi_level_with_spin_orbit_per_eV_per_atom": 0.61, "dimensions_of_bonding": 3, "is_polar": false, "nearest_neighbours_Å": {"Ni–Sb": 2.57, "Sr–Ni": 3.34}, "neighbours": {"Sr": "8 Ni (4 at 3.34 and 4 at 3.47 Å) and 8 Sb (4 at 3.40 and 4 at 3.47 Å) [1 more Sb at 3.74 Å]", "Ni1": "4 Sb at 2.58 Å, 4 Ni at 3.18 Å and 4 Sr at 3.34 Å", "Ni2": "5 Sb (4 at 2.57 and 1 at 2.58 Å) and 4 Sr at 3.47 Å", "Sb1": "4 Ni at 2.57 Å, 4 Sb at 3.18 Å and 4 Sr at 3.47 Å [distorted cuboctahedron]", "Sb2": "5 Ni at 2.58 Å and 4 Sr at 3.40 Å [1 more Sr at 3.74 Å]"}, "lowest_mixture_of_other_formulas": [{"formula": "NiSb", "space_group": "P6_3/mmc", "share_of_atoms": 0.48, "formation_energy_eV_per_atom": -0.255, "structure_is_from": "the Materials Project"}, {"formula": "Sr5Sb4", "space_group": "Cmce", "share_of_atoms": 0.36, "formation_energy_eV_per_atom": -1.251, "structure_is_by_analogy": true}, {"formula": "Ni", "share_of_atoms": 0.16}], "energy_above_that_mixture_meV_per_atom": 2}, "structure": {"origin_choice": 2, "cell": {"a": 4.498, "c": 10.205}, "sites": [["Sr", "2c", 0.25, 0.25, 0.2417], ["Ni", "2a", 0.75, 0.25, 0], ["Ni", "2c", 0.25, 0.25, 0.6227], ["Sb", "2b", 0.75, 0.25, 0.5], ["Sb", "2c", 0.25, 0.25, 0.8755]], "relaxed_in": "r²SCAN", "before_relaxation": {"source": "a calculated one from the Open Quantum Materials Database", "space_group": "P4/nmm", "origin_choice": 2, "cell": {"a": 4.536, "c": 10.219}, "sites": [["Sr", "2c", 0.25, 0.25, 0.2407], ["Ni", "2a", 0.75, 0.25, 0], ["Ni", "2c", 0.25, 0.25, 0.6234], ["Sb", "2b", 0.75, 0.25, 0.5], ["Sb", "2c", 0.25, 0.25, 0.8757]]}}, "notes_on_the_results": {"notes": ["The formation energy is relative to fcc Sr (ferromagnetic in r²SCAN, unlike the real metal; the moments lower that metal by about 8 meV per Sr atom), ferromagnetic fcc Ni and rhombohedral Sb.", "The crystal lies 6 meV per atom above another structure of this formula, one from our own calculations in space group C2/m. That structure has a formation energy of −0.577 eV per atom and 21.3 Å³ per atom, and is listed with 5 atoms in its primitive cell. On its own mesh of k-points, that structure's gap is zero in r²SCAN.", "Another structure of this formula, one from the Materials Project in space group I4/mmm, lies 6 meV per atom above the crystal.", "The relaxed crystal is itself among the listed phases, one built by analogy with a form of SrPd₂Sb₂.", "No lower state came from starting with parallel or opposed spins."]}, "run_times": {"relaxation_and_ground_state": ["The learned potential PET-OMat, first guess at the structure, which DFT may not use (10 atoms): 11 s on 4 vCPUs (AMD EPYC).", "r²SCAN single point, 9 runs (10 atoms): from 10 s (192 k-points, light settings) to 39 s (192 k-points, spin-polarised, light settings) on 4 vCPUs (AMD EPYC), summing to 2.6 min.", "r²SCAN single point, 3 runs (20 atoms, spin-polarised, light settings): from 9 s (98 k-points) to 20 s (96 k-points) on 16 vCPUs (AMD EPYC), summing to 44 s.", "r²SCAN relaxation (10 atoms, 196 k-points, 4 steps): 7 s on 16 vCPUs (AMD EPYC).", "r²SCAN single point with band energies (10 atoms, 216 k-points, bands at 121 k-points): 13 s on 16 vCPUs (AMD EPYC).", "r²SCAN single point with density of states (10 atoms, 147 k-points, 1,176-point k-mesh for the density of states): 9 s on 16 vCPUs (AMD EPYC).", "r²SCAN+SOC single point with density of states (10 atoms, 147 k-points, 1,176-point k-mesh for the density of states): 28 s on 16 vCPUs (AMD EPYC).", "Together these used 38 vCPU-minutes."]}}